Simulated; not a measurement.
{"formula": "Ca2LaNbO6", "space_group": "Pc", "property": "point defect", "of": {"defect": "O vacancy", "site": ["O", "2a", 0.3893, 0.4273, 0.1934]}, "method": {"name": "HSE06 supercell at one k-point, with the atoms held where r²SCAN left them after a search in PBEsol, and corrected for its size", "program": "VASP 6.6.1, with our DFT code for the band gap and the permittivities, and pydefect 0.10.1 for the correction", "known_error": "Seven anion vacancies' levels were 0.5 eV from measured ones on average."}, "notes": ["In such a compound of Nb, HSE06's gap may be too wide as well as too narrow, and the levels' depths err with it.", "The remaining notes are on the crystal's structure and ground state.", "In a wide-gap oxide of Ti, V, Nb, Ta, Mo or W, the gap in r²SCAN is typically 0 to 15% below the measured edge of absorption, by our tests."], "caution": "Some of these results are doubtful; see the notes after them.", "values": {"host_band_gap_eV": 5.1, "stable_charges": [2, 1, 0], "further_charges_may_be_stable": true, "transition_levels": [{"charges": "+2/+1", "above_valence_band_eV": 3.63, "below_conduction_band_eV": 1.47}, {"charges": "+1/0", "above_valence_band_eV": 4.28, "below_conduction_band_eV": 0.82}]}, "structure": {"cell": {"a": 5.658, "b": 5.903, "c": 9.924, "beta": 124.66}, "sites": [["Ca", "2a", 0, 0.1942, 0], ["Ca", "2a", 0.2284, 0.2478, 0.7461], ["La", "2a", 0.461, 0.3036, 0.4913], ["Nb", "2a", 0.7265, 0.2474, 0.2437], ["O", "2a", 0.0674, 0.0676, 0.2998], ["O", "2a", 0.3893, 0.4273, 0.1934], ["O", "2a", 0.4823, 0.0314, 0.6762], ["O", "2a", 0.617, 0.2978, 0.0165], ["O", "2a", 0.8454, 0.1949, 0.4751], ["O", "2a", 0.9694, 0.4706, 0.8139]], "relaxed_in": "r²SCAN", "starting_structure": "a guess, made by putting other elements into another crystal's structure, and relaxing or resizing it with learned potentials"}, "ground_state": {"method": "r²SCAN", "program": "our DFT code", "energy_above_hull_meV_per_atom": 0, "magnetic_order": "none"}, "notes_on_the_results": {"notes": ["Charges from +2 to 0 were calculated, in a supercell of 80 atoms whose images lie 11.3 Å apart. There, at one mean-value k-point, away from Γ, VASP relaxed nine defect structures with PBEsol, and then, with r²SCAN, the best at each charge that the defect held. A relaxation stops, often at its first step in the second functional, once it is predicted to gain under 4 meV more in the first or 8 meV in the second, and that gain is counted. One that runs out of steps may have up to 50 meV left. The size correction (after Kumagai and Oba) uses a static permittivity of 25 to 46 by axis. Of three sites it is on the one that is lowest at a charge of +2, by 0.02 and 0.09 eV in PBEsol. Its other charges were started only there, and on another site its levels may differ. Of the six sites that O has, only three were calculated.", "VASP then ran HSE06 on four of the defect's structures and on the perfect cell, with the atoms held. Those are the states that were stable in r²SCAN or might become so, and the hybrid hasn't tested any other charge. The valence-band top is the perfect cell's highest level, moved by r²SCAN's step from its k-point to the true top, and the gap of 5.1 eV is HSE06's by our DFT code.", "As the Fermi level rises through the gap, the defect's charge goes from +2 to +1, then 0. (+2/+1) lies 3.63 eV above the valence-band top and 1.47 eV below the conduction-band bottom. (+1/0) lies 4.28 eV above the valence-band top and 0.82 eV below the conduction-band bottom. No negative state was found to be stable in the gap.", "Counting from the valence-band top, the study from r²SCAN's energies, in the same gap, has (+2/+1) at 3.54 eV; (+1/0) at 4.22 eV.", "At a charge of +2, one O atom nearby moves 1.7 Å, to lie between two empty sites, and then has 1 Nb at 1.94 Å, 1 Ca at 2.47 Å and 1 La at 2.50 Å. At a charge of +1, with one unpaired electron and 34% of the atoms' spin on one Nb, one O atom nearby moves 2.8 Å, into the empty site (so that the vacancy is then on that atom's site), and then has 1 Nb at 1.97 Å, 2 Ca at 2.33 to 2.47 Å and 1 La at 2.67 Å. At a charge of 0, its nearest Nb (at first 1.98 Å away) moves about 0.05 Å outwards, and its 2 nearest Ca (at first 2.31 to 2.37 Å away) move about 0.05 Å outwards.", "No run was made at a negative charge, since the search stops where PBEsol shows no level of the defect's own for more electrons, so such a state isn't ruled out.", "At a charge of +1 the vacancy has moved from the site that is named to a neighbouring one, which may be of another kind. Only the nearest neighbours are listed, so longer bonds may be left out."]}, "run_times": {"this_property": ["Our DFT code, r²SCAN single point (20 atoms, 36 k-points): 14 s on 4 vCPUs (AMD EPYC).", "Our DFT code, HSE06 single point with band energies (20 atoms, 24 k-points, bands at 3 k-points): 99 s on 16 vCPUs (AMD EPYC).", "Our DFT code, r²SCAN single point with band energies (20 atoms, 80 k-points, bands at 4 k-points): 27 s on 4 vCPUs (AMD EPYC).", "Our DFT code, r²SCAN DFPT Γ-point phonons, permittivity and Born charges with their ground state (20 atoms, 36 k-points, further k-points of its own for the field's response): 48 s on 16 vCPUs (AMD EPYC).", "pydefect, finite-size charge corrections, 14 runs: 2 to 4 s each on 4 vCPUs, summing to 39 s.", "Its runs, timed or not, include those on the perfect crystal, and the semilocal search for the defect's structures."]}}